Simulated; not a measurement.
{"formula": "Sr3Cu2O5", "space_group": "Immm", "property": "electric field gradients and quadrupole couplings", "method": {"name": "r²SCAN", "program": "dft", "known_error": "In our tests on 74 crystals, none a known magnet or with a U, 83 quadrupole couplings lay typically 10% from the measured ones, but small ones can be far off, and in four salts with nearly degenerate d orbitals Fe's Mössbauer splittings were mostly 1.6 to 3 times too large."}, "notes": ["The gradients are for atoms at rest. Vzz is the tensor's principal value of largest size. A coupling is the size of eQVzz/h, for the isotope's tabulated quadrupole moment Q (Stone, IAEA, INDC(NDS)-0833, 2021). A site's number counts its element's sites in the structure's order.", "The gradients are those of the magnetic state, whose order, uneven filling of the orbitals or slight distortion can give a site a gradient or an asymmetry that the structure's symmetry forbids. Where it makes a site's atoms differ, the largest is given. An NQR line leaves out the hyperfine field of that order, which would split it.", "The remaining notes are on the crystal's structure and ground state.", "r²SCAN can choose the wrong magnetic order, or give one to a crystal that really has none."], "caution": "The crystal's structure or ground state is in some doubt; see the notes after the results.", "structure": {"cell": {"a": 3.483, "b": 3.918, "c": 20.451}, "sites": [["Sr", "2a", 0, 0, 0], ["Sr", "4i", 0, 0, 0.186], ["Cu", "4i", 0, 0, 0.4043], ["O", "2c", 0.5, 0.5, 0], ["O", "4i", 0, 0, 0.309], ["O", "4j", 0.5, 0, 0.0954]], "relaxed_in": "r²SCAN", "starting_structure": "a calculated one, made by putting other elements into a structure from the Materials Project or the Crystallography Open Database and relaxing it with the learned potential PET-OMat"}, "values": {"sites": {"Sr1": {"Vzz_1e21_V_per_m2": -6.66, "asymmetry": 0.09, "isotope": "87Sr", "quadrupole_coupling_size_MHz": 49.2, "highest_NQR_line_MHz": 8.19}, "Sr2": {"Vzz_1e21_V_per_m2": -1.45, "asymmetry": 0.28, "isotope": "87Sr", "quadrupole_coupling_size_MHz": 10.7, "highest_NQR_line_MHz": 1.77}, "Cu": {"Vzz_1e21_V_per_m2": -0.9, "asymmetry": 0.16, "Vzz_axis": "along c (towards a neighbouring O)", "isotope": "63Cu", "quadrupole_coupling_size_MHz": 4.8, "highest_NQR_line_MHz": 2.41}, "O1": {"Vzz_1e21_V_per_m2": 12.3, "asymmetry": 0.55, "isotope": "17O", "quadrupole_coupling_size_MHz": 7.62, "highest_NQR_line_MHz": 2.17}, "O2": {"Vzz_1e21_V_per_m2": 7.09, "asymmetry": 0.35, "isotope": "17O", "quadrupole_coupling_size_MHz": 4.39, "highest_NQR_line_MHz": 1.29}, "O3": {"Vzz_1e21_V_per_m2": 12.4, "asymmetry": 0.52, "isotope": "17O", "quadrupole_coupling_size_MHz": 7.69, "highest_NQR_line_MHz": 2.2}}}, "ground_state": {"method": "r²SCAN", "program": "dft", "energy_above_hull_meV_per_atom": 3, "magnetic_order": "antiferromagnetic"}, "notes_on_the_results": {"notes": ["By Löwdin's projections, Cu's d orbitals hold 9.35 electrons, and dxy + dx²−y² − (dxz + dyz)/2 − dz² is +0.22, with z along the axis of Vzz. These counts move charge from anions to cations, so they compare only between sites with like neighbours, and to about 0.03 electron. A positive imbalance makes Vzz more positive, but uneven p orbitals, which aren't counted, often outweigh it.", "The remaining notes are on the crystal's structure and ground state.", "Without a U, the gap in r²SCAN of a compound with moments on an open d shell can be several times too narrow."]}, "run_times": {"this_property": ["r²SCAN single point with electric field gradients (20 atoms, 196 k-points, spin-polarised): 2.2 min on 16 vCPUs (AMD EPYC).", "r²SCAN single point (20 atoms, 196 k-points, spin-polarised): 3.3 min on 16 vCPUs (AMD EPYC).", "Together these used 88 vCPU-minutes."]}}